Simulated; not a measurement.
{"formula": "Cs2ZnPH", "space_group": "P2_1/m", "property": "band gap", "method": {"name": "HSE06, without phonons or spin–orbit coupling, but for the values that name the coupling", "program": "dft", "known_error": "In our tests on 150 semiconductors to which it gave 1 to 4 eV, HSE06 missed the measured gap by 0.3 eV on average, and was up to about 1 eV too narrow in ionic ones."}, "notes": ["HSE06's band edges were sought on its k-mesh, at points where the ground state's bands lie at or near their edges, and where its own levels pointed to a narrower gap. So a place that symmetry doesn't fix is usually taken from those bands, and is only rough.", "Coordinates of k are in the reciprocal axes of the conventional cell."], "structure": {"cell": {"a": 7.448, "b": 4.078, "c": 10.261, "beta": 110.11}, "sites": [["Cs", "2e", 0.1833, 0.25, 0.4076], ["Cs", "2e", 0.2124, 0.25, 0.9441], ["Zn", "2e", 0.5342, 0.25, 0.7531], ["P", "2e", 0.624, 0.25, 0.2825], ["H", "2e", 0.776, 0.25, 0.8169]], "relaxed_in": "r²SCAN+rVV10", "starting_structure": "a calculated one from the Alexandria database"}, "values": {"band_gap_eV": 2.29, "gap_type": "direct", "valence_top_at": "near k = (0.5, 0.48, −0.5)", "conduction_bottom_at": "near k = (0.5, 0.48, −0.5)", "least_direct_gap_eV": 2.29, "band_gap_with_spin_orbit_eV": 2.28}, "ground_state": {"method": "r²SCAN+rVV10", "program": "dft", "energy_above_hull_meV_per_atom": 28, "band_gap_eV": 1.75, "magnetic_order": "none"}, "notes_on_the_results": {"notes": ["The valence bands are as high at a point near k = (0.3, 0.5, −0.62), to within 0.01 eV.", "The gap with spin–orbit coupling is HSE06's, less the 0.01 eV that the coupling takes from the gap in r²SCAN on this structure."]}, "run_times": {"this_property": ["HSE06 single point with band energies (10 atoms, 36 k-points, bands at 11 k-points): 8 s on 16 vCPUs (AMD EPYC).", "r²SCAN single point, 2 runs (10 atoms): 10 s (36 k-points) and 19 s (140 k-points) on 4 vCPUs (Intel Xeon).", "r²SCAN single point with band energies (10 atoms, 36 k-points, bands at 83 k-points): 12 s on 16 vCPUs (Intel Xeon).", "r²SCAN single point with band energies, 2 runs (10 atoms, 36 k-points): 9 s (bands at 9 k-points) and 23 s (bands at 47 k-points) on 4 vCPUs (Intel Xeon).", "r²SCAN+SOC single point with band energies (10 atoms, 36 k-points, with a search for the band edges over many further k-points): 15 s on 16 vCPUs (Intel Xeon).", "Together these used 13 vCPU-minutes.", "Of these, the runs added for a study of the band edges with spin–orbit coupling (methods run: r²SCAN, r²SCAN+SOC) used 11 vCPU-minutes.", "A calculation may also rest on runs that weren't added for it."]}}